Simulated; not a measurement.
{"formula": "Ca4IrZn", "space_group": "C2/c", "property": "electric field gradients and quadrupole couplings", "method": {"name": "r²SCAN", "program": "dft", "known_error": "These runs use's own PAW data, which differ from the ground state's."}, "notes": ["The gradients are for atoms at rest. Vzz is the tensor's principal value of largest size. A coupling is the size of eQVzz/h, for the isotope's tabulated quadrupole moment Q (Stone, IAEA, INDC(NDS)-0833, 2021). A site's number counts its element's sites in the structure's order.", "Spin–orbit coupling is left out, which can move the gradients at and beside Ir. In our tests it moved some heavy elements' by next to nothing, and Bi's in Bi₂Se₃ by over half."], "caution": "Some of these results are doubtful; see the notes after them.", "structure": {"cell": {"a": 9.219, "b": 13.574, "c": 6.361, "beta": 119.42}, "sites": [["Ca", "8f", 0.1146, 0.1693, 0.0819], ["Ca", "8f", 0.2133, 0.4354, 0.2986], ["Ir", "4e", 0, 0.0007, 0.25], ["Zn", "4e", 0, 0.6353, 0.25]], "relaxed_in": "r²SCAN", "starting_structure": "a calculated one from the Alexandria database"}, "values": {"sites": {"Ca1": {"Vzz_1e21_V_per_m2": -2.32, "asymmetry": 0.14, "isotope": "43Ca", "quadrupole_coupling_size_MHz": 2.29, "highest_NQR_line_MHz": 0.49}, "Ca2": {"Vzz_1e21_V_per_m2": -2.46, "asymmetry": 0.82, "isotope": "43Ca", "quadrupole_coupling_size_MHz": 2.42, "highest_NQR_line_MHz": 0.482}, "Ir": {"Vzz_1e21_V_per_m2": -31.1, "asymmetry": 0.03, "Vzz_axis": "along c (towards a neighbouring Ir)", "isotope": "191Ir", "quadrupole_coupling_size_MHz": 613, "highest_NQR_line_MHz": 307}, "Zn": {"Vzz_1e21_V_per_m2": 0.49, "asymmetry": 0.4, "isotope": "67Zn", "quadrupole_coupling_size_MHz": 1.43, "highest_NQR_line_MHz": 0.417}}}, "ground_state": {"method": "r²SCAN", "program": "dft", "energy_above_hull_meV_per_atom": 24, "magnetic_order": "none"}, "notes_on_the_results": {"notes": ["By Löwdin's projections in the DFT code, Ir's d orbitals hold 8.35 electrons, and dxy + dx²−y² − (dxz + dyz)/2 − dz² is +0.13, with z along the axis of Vzz. These counts move charge from anions to cations, so they compare only between sites with like neighbours, and to about 0.03 electron. A positive imbalance makes Vzz more positive, but uneven p orbitals, which aren't counted, often outweigh it.", "The gradient at Ir is less sure than the known error says.", "At Ca1, Ca2 and Zn, a coarser mesh of k-points may change the gradient by up to a quarter, or by 0.04 × 10²¹ V/m² where it is small.", "Where the asymmetry is near 1, Vzz's sign and axis say little."]}, "run_times": {"this_property": ["r²SCAN single point with electric field gradients (12 atoms, 576 k-points): 1.9 min on 4 vCPUs (Intel Xeon).", "r²SCAN single point with electric field gradients on a coarser k-mesh as a check (12 atoms, 288 k-points): 81 s on 4 vCPUs (Intel Xeon).", "r²SCAN single point (12 atoms, 288 k-points): 26 s on 16 vCPUs (AMD EPYC).", "Together these used 20 vCPU-minutes."]}}